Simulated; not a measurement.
{"formula": "SrCrF6", "space_group": "C2/m", "property": "lattice thermal conductivity", "of": {"temperature_K": 300}, "method": {"name": "harmonic phonons by finite displacements in r²SCAN+U", "program": "Our DFT code for the forces and phonopy 4.13 for the interpolation, with our own scripts for the force constants and sums", "known_error": "In our tests of r²SCAN, 11 of 136 crystals with a measured structure had an imaginary mode, and in 7 crystals whose lowest mode was at 20i to 73i cm⁻¹, VASP's lay within 9 cm⁻¹ of it."}, "notes": ["The remaining notes are on the crystal's structure and ground state.", "In our tests on five chlorides and bromides, the gap in r²SCAN with a U was up to 1.5 eV too narrow. We have tested no fluoride, whose gap may be several eV too narrow.", "r²SCAN+U can choose the wrong magnetic order, or give one to a crystal that really has none.", "With a U, an order of the d orbitals can distort a crystal far more than it really does."], "caution": "Some of these results are doubtful; see the notes after them.", "values": {"conductivity_W_per_m_K": null}, "structure": {"cell": {"a": 6.209, "b": 7.19, "c": 4.6, "beta": 103.1}, "sites": [["Sr", "2a", 0, 0, 0], ["Cr", "2d", 0, 0.5, 0.5], ["F", "4i", 0.219, 0, 0.5764], ["F", "8j", 0.1013, 0.3251, 0.7798]], "relaxed_in": "r²SCAN+U (U = 1 eV on Cr)", "starting_structure": "a measured one from the Crystallography Open Database"}, "ground_state": {"method": "r²SCAN+U", "program": "our DFT code", "energy_above_hull_meV_per_atom": 0, "magnetic_order": "ferromagnetic", "kind_of_order_is_decided_in_this_method": false}, "notes_on_the_results": {"notes": ["No conductivity was calculated, since the Boltzmann equation needs every phonon to be real.", "There are imaginary modes at 1 of the 6 wavevectors that were calculated. The lowest calculated mode is 39i cm⁻¹ at Γ. It has 100% of its kinetic energy on F. F moves furthest. So the crystal would distort at 0 K, unless zero-point motion prevents it. Heat can make such a structure stable, which harmonic phonons can't show.", "Its d or f orbitals are ordered, and how its modes split depends on which of their states the search found.", "The remaining notes are on the crystal's structure and ground state.", "The crystal's relaxation began in space group R-3m with 8 atoms in the primitive cell, and didn't keep that symmetry.", "The magnetic order is undecided, since the lowest states are too close to rank with confidence.", "The gap depends on the order: in r²SCAN+U and on the same k-points, another state, with opposed spins and no net moment, has a gap that is 0.14 eV wider."]}, "run_times": {"this_property": ["Our DFT code, r²SCAN+U single point, 69 runs (spin-polarised): from 16 s (8 atoms, 600 k-points) to 1.7 min (16 atoms, 300 k-points) on 16 vCPUs (AMD EPYC), summing to 71 min.", "Our DFT code, PBEsol+U single point, 5 runs (8 atoms, spin-polarised): from 7 s (96 k-points) to 15 s (384 k-points) on 4 vCPUs (AMD EPYC), summing to 48 s.", "Our DFT code, PBEsol+U search for the lowest filling of the orbitals, 2 runs (8 atoms, 24 k-points, spin-polarised, light settings): 4 to 18 s each on 4 vCPUs (AMD EPYC).", "Our DFT code, PBEsol+U relaxation, 2 runs (8 atoms, spin-polarised): 8 s (192 k-points, 8 steps) and 9 s (384 k-points, 2 steps) on 16 vCPUs (AMD EPYC).", "Our DFT code, PBEsol+U single point with band energies (8 atoms, 384 k-points, bands at 352 k-points, spin-polarised): 15 s on 16 vCPUs (AMD EPYC).", "Our DFT code, PBEsol+U single point with band energies (8 atoms, 384 k-points, bands at 5 k-points, spin-polarised): 14 s on 4 vCPUs (AMD EPYC).", "Our DFT code, PBEsol+U DFPT permittivity and Born charges with their ground state (8 atoms, 250 k-points, 360-point k-mesh for the field's response in a reduced basis, 504-point k-mesh for the sum of the electric susceptibility, spin-polarised): 90 s on 16 vCPUs (AMD EPYC).", "phonopy, phonon spectrum and thermal properties from given force constants (8 atoms): 2 s on 4 vCPUs (Intel Xeon).", "phonopy, phonon density of states from given force constants (8 atoms): 2 s on 4 vCPUs (Intel Xeon).", "Together these used 20 vCPU-hours."]}}